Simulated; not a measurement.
{"formula": "BaGa2As2", "space_group": "P2/m", "property": "refractive index and optical absorption", "method": {"name": "r²SCAN+rVV10 by independent particles, moved to HSE06's gap, without excitons, local fields, phonons or spin–orbit coupling", "program": "dft", "known_error": "In our tests on 54 crystals with direct gaps over 1.2 eV, it missed the refractive index measured below the gap by 3% on average, while Abbe numbers were about a quarter too high, and absorption near the edge was often only half the measured."}, "notes": ["Coordinates of k are in the reciprocal axes of the conventional cell."], "caution": "Some of these results are doubtful; see the notes after them.", "structure": {"cell": {"a": 9.833, "b": 4.101, "c": 12.779, "beta": 96.05}, "sites": [["Ba", "1a", 0, 0, 0], ["Ba", "1g", 0.5, 0, 0.5], ["Ba", "2n", 0.1942, 0.5, 0.2807], ["Ga", "2m", 0.1063, 0, 0.5654], ["Ga", "2m", 0.4032, 0, 0.0527], ["Ga", "2n", 0.2039, 0.5, 0.8267], ["Ga", "2n", 0.3943, 0.5, 0.7234], ["As", "2m", 0.0655, 0, 0.7595], ["As", "2m", 0.4545, 0, 0.2495], ["As", "2n", 0.2532, 0.5, 0.0228], ["As", "2n", 0.2555, 0.5, 0.5427]], "relaxed_in": "r²SCAN+rVV10", "starting_structure": "a guess, made by putting other elements into another crystal's structure, and relaxing or resizing it with learned potentials"}, "values": {"refractive_index_at_long_wavelengths": 3.52, "electronic_permittivity": 12.4, "refractive_index_at_589_nm": 4.4, "refractive_index_at_589_nm_by_polarisation": {"at 20° from a": 4.23, "along b": 4.42, "at 13° from c": 4.55}, "birefringence_at_long_wavelengths": 0.133, "birefringence_at_589_nm": 0.326, "abbe_number": null, "onset_of_direct_absorption_at_1_per_μm_eV": 0.95, "onset_above_band_gap_eV": 0.43, "onset_of_direct_absorption_at_10_per_μm_eV": 2.04, "direct_absorption_at_589_nm_per_μm": 15, "efficiency_of_an_ideal_solar_cell_0.5_μm_thick_by_direct_absorption_percent": 12.5}, "ground_state": {"method": "r²SCAN+rVV10", "program": "dft", "energy_above_hull_meV_per_atom": 24, "magnetic_order": "none"}, "notes_on_the_results": {"notes": ["Every transition is moved up by 0.26 eV, which makes the least direct gap 0.54 eV, as in HSE06. That is also its band gap, to within 0.02 eV.", "The transition across r²SCAN+rVV10's least direct gap, at the zone-boundary point k = (0.5, 0, −0.5), is weak: its Kane energy 2|p|²/m is 0.87 eV, as a mean over polarisations. The first transition at that point whose mean Kane energy is 1 eV or more lies 1.12 eV higher.", "Direct absorption that is under 1 per μm, but can still matter in a thick piece, begins at the least direct gap of 0.54 eV.", "Some polarisation reaches 1 per μm at 0.59 eV, and at 1.45 eV all of them do, a spread of 0.86 eV. The first polarisation lies at 13° from a and the last at 17° from c, 88° apart.", "Up to 8 eV, the mean ε₂, smoothed by 0.1 eV, has a peak of 18 at 3.4 eV.", "Light of 589 nm lies above the direct gap, so the index there is the real part of a complex one, which we haven't tested and which can change fast with the wavelength. The mean index rises by 0.2427 from 656 to 486 nm, for an Abbe number of 14.0, which doesn't count, since the crystal absorbs at or near those wavelengths.", "Sunlight (AM1.5G) offers 65.9 mA/cm² above the band gap of 0.53 eV, of which a film 500 nm thick on a mirror, with no reflection at its front, absorbs 52.4. With only the radiative loss of a perfect absorber with that gap, a film's efficiency would be 12.5%.", "The onsets share the error of HSE06's gap. In our tests on 27 semiconductors to which it gave under 1 eV, HSE06 missed the measured gap by 0.2 eV on average.", "The remaining notes are on the crystal's structure and ground state.", "The crystal lies 24 meV per atom above another structure of this formula, a measured one (COD 4316405) in space group P2_1/c.", "In r²SCAN+rVV10, a gap as narrow as this crystal's is often half the real one, or less."]}, "run_times": {"this_property": ["HSE06 single point with band energies, 2 runs (20 atoms, 30 k-points): 31 s (bands at 7 k-points) and 33 s (bands at 5 k-points) on 32 vCPUs (AMD EPYC).", "r²SCAN+rVV10 single point with independent-particle optics (20 atoms, 72 k-points, 245 bands, k·p interpolation between the k-points): 89 s on 16 vCPUs (Intel Xeon).", "r²SCAN+rVV10 single point with independent-particle optics (20 atoms, 72 k-points, 1 k-point for the optics, 46 empty bands): 35 s on 16 vCPUs (AMD EPYC).", "Together these used 67 vCPU-minutes."]}}